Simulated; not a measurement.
{"material": "amorphous In₄₉Zn₂₆Sn₂₅ oxide", "family": "amorphous oxide semiconductors", "design": {"base": "In", "second": "Zn", "second_percent": 26, "third": "Sn", "third_percent": 25, "fourth": null, "fourth_percent": 0}, "nominal_atomic_percent": {"In": 19.64, "O": 59.92, "Sn": 10.02, "Zn": 10.42}, "method": "One cell of this glass, which learned potentials quenched from the melt and DFT then relaxed. One cell's values scatter about the glass's. Springs kept the hot anions from pairing. So fast a quench leaves more disorder than a real glass has, and the composition may really crystallise or unmix. VASP then calculated the cells in r²SCAN+rVV10 at one k-point, without spin. A cell counts as relaxed if no force is over 0.15 eV/Å. A learned potential proposes how the ions follow a strain or a field, and directions in which it slides are pinned. That can leave one cell's modulus a fifth too high. The moduli are Voigt's averages, an upper bound. Neighbours are counted within 1.32 times the cation's usual distance to its three nearest anions, and their means are over the cations. The mean bond length averages each kind of bond's median. The formation energy is from the elements' crystals and molecules, whose runs had their own cutoff and k-meshes, with no correction. The electrons' responses are plain r²SCAN's. The spectrum is of independent electrons on a finer mesh, with the empty bands raised by HSE06's shift. Tauc's line is fitted where α is 30,000 to 200,000 per cm, and no gap is given where it ends well below the cells' lowest transitions. The index is at 633 nm, from ε∞ in a finite field, with that spectrum's dispersion.", "check_against_measurements": {"summary": "Against measurements on dense films and bulk glasses of oxides and oxynitrides, this method's mean error, and its root-mean-square error in a change, were: density 1% low and 5% (45 cases); Young's modulus 18% low and 21% (29 cases); index 1% high and 3% (34 cases); dielectric constant κ 3% low and 37% (76 cases); Tauc gap 13% low and 23% (31 cases, and 1 with no value). Over amorphous materials of all sorts, they were 1% high and 2% for 50 bond lengths, and 1% high and 13% for 53 coordination numbers. No formation energy or thermal conductivity was compared.", "properties": {"density": {"bar": "met", "least_change_taken_as_resolved": "12%"}, "Young's modulus": {"bar": "missed, with an error in a change of 21% (23% among films), against a bar of 11% and 64% for predicting no change", "least_change_taken_as_resolved": "26%"}, "refractive index": {"bar": "missed, with an error in a change of 4.1% among films, against a bar of 3.5% and 19% for predicting no change", "least_change_taken_as_resolved": "7%"}, "dielectric constant κ": {"bar": "missed, with an error in a change of 37% (45% among films), against a bar of 15% and 90% for predicting no change", "least_change_taken_as_resolved": "57%"}, "mean bond length": {"bar": "missed, with an error in a change of 2.7% among films, against a bar of 2% and 22% for predicting no change", "least_change_taken_as_resolved": "4%"}, "mean coordination number": {"bar": "missed, with an error in a change of 13% (15% among films), against a bar of 10% and 69% for predicting no change", "least_change_taken_as_resolved": "17%"}}}, "atoms_in_the_cell": {"In": 20, "O": 62, "Sn": 11, "Zn": 10}, "density_g_per_cm3": 6.57, "youngs_modulus_gpa": 106.592, "mean_coordination": 5.293, "mean_bond_length_angstrom": 2.101, "formation_energy_ev_per_atom": -1.743, "bulk_modulus_gpa": 114.23, "shear_modulus_gpa": 39.641, "failures": [], "structure_from_the_learned_potential": {"cubic_cell_side_angstrom": 10.999, "positions_angstrom": {"In": [[2.348, 7.819, 1.887], [10.633, 10.342, 1.07], [7.102, 1.321, 10.852], [10.562, 0.509, 6.727], [7.672, 9.192, 1.118], [2.075, 10.538, 4.24], [0.934, 7.071, 5.062], [9.132, 6.435, 8.284], [3.749, 7.649, 7.044], [0.129, 4.269, 6.488], [1.939, 4.787, 3.017], [1.011, 8.412, 8.595], [6.903, 8.206, 6.85], [4.413, 7.475, 10.3], [10.478, 1.745, 3.691], [10.226, 6.768, 1.667], [2.351, 1.853, 1.891], [9.696, 9.266, 4.21], [1.355, 5.606, 10.156], [5.238, 9.441, 4.605]], "O": [[0.608, 3.155, 2.441], [4.543, 5.522, 7.125], [9.073, 4.86, 1.581], [6.824, 5.807, 3.87], [8.827, 4.325, 4.495], [0.671, 9.847, 10.287], [3.271, 9.051, 0.388], [8.161, 8.203, 5.177], [8.805, 10.53, 10.753], [3.487, 9.463, 3.034], [1.758, 3.95, 7.786], [3.437, 3.688, 2.079], [2.449, 6.732, 3.622], [1.521, 4.873, 5.121], [3.747, 0.57, 0.741], [1.573, 0.626, 6.078], [4.335, 3.939, 4.976], [5.272, 8.073, 8.386], [8.046, 8.395, 8.613], [1.373, 1.419, 0.013], [1.777, 7.324, 6.923], [6.93, 2.127, 5.5], [6.158, 2.725, 2.956], [4.592, 1.386, 6.498], [8.491, 7.372, 0.733], [6.118, 0.47, 9.122], [7.853, 5.209, 9.387], [10.484, 2.48, 5.65], [8.988, 10.111, 2.458], [3.091, 1.353, 8.895], [0.667, 9.106, 4.74], [6.557, 0.087, 1.367], [6.37, 5.048, 1.441], [0.377, 8.525, 1.787], [10.538, 9.635, 7.671], [5.207, 5.525, 9.958], [8.561, 1.252, 7.808], [6.023, 8.658, 2.622], [3.152, 1.391, 3.796], [5.256, 7.565, 5.508], [6.135, 3.022, 8.138], [3.499, 9.644, 5.847], [10.982, 3.84, 10.124], [8.738, 2.528, 10.767], [1.112, 5.899, 1.249], [6.355, 10.192, 6.55], [9.548, 0.216, 4.914], [5.703, 0.261, 3.823], [5.516, 2.764, 10.932], [10.069, 6.951, 3.759], [5.847, 8.948, 10.986], [10.792, 6.842, 9.411], [2.823, 9.803, 8.578], [2.836, 4.021, 10.362], [0.779, 0.388, 2.62], [0.095, 1.674, 8.49], [8.757, 2.231, 2.582], [7.358, 6.038, 6.836], [2.559, 7.125, 9.463], [4.111, 6.467, 1.239], [9.298, 4.043, 7.529], [10.158, 6.261, 6.357]], "Sn": [[1.594, 2.701, 9.412], [2.46, 10.724, 10.385], [4.791, 10.032, 1.559], [6.155, 5.008, 8.268], [4.96, 2.094, 4.466], [9.457, 2.733, 8.976], [7.631, 4.041, 2.837], [4.563, 4.42, 0.584], [3.155, 0.16, 7.126], [8.584, 6.25, 4.987], [6.598, 1.094, 7.172]], "Zn": [[9.347, 9.836, 9.094], [7.391, 0.889, 3.054], [10.212, 3.374, 1.007], [7.748, 5.662, 0.204], [6.354, 9.529, 9.201], [5.358, 5.582, 5.191], [5.76, 6.746, 2.396], [4.778, 2.188, 9.3], [3.098, 4.296, 6.416], [8.573, 2.968, 5.893]]}}, "structure_relaxed_by_dft": {"cubic_cell_side_angstrom": 10.987, "positions_angstrom": {"In": [[2.329, 7.813, 1.875], [10.611, 10.36, 1.061], [7.082, 1.33, 10.861], [10.53, 0.517, 6.724], [7.656, 9.188, 1.103], [2.072, 10.523, 4.233], [0.919, 7.067, 5.055], [9.125, 6.428, 8.273], [3.742, 7.63, 7.041], [0.14, 4.267, 6.485], [1.959, 4.791, 3.024], [1.005, 8.401, 8.583], [6.898, 8.192, 6.837], [4.412, 7.462, 10.288], [10.478, 1.764, 3.701], [10.212, 6.758, 1.649], [2.355, 1.853, 1.892], [9.673, 9.264, 4.195], [1.358, 5.597, 10.146], [5.218, 9.41, 4.578]], "O": [[0.628, 3.163, 2.456], [4.538, 5.507, 7.113], [9.072, 4.861, 1.575], [6.822, 5.79, 3.864], [8.841, 4.316, 4.479], [0.663, 9.836, 10.265], [3.252, 9.041, 0.377], [8.137, 8.199, 5.156], [8.791, 10.526, 10.74], [3.487, 9.453, 3.019], [1.76, 3.939, 7.789], [3.442, 3.68, 2.081], [2.443, 6.746, 3.623], [1.533, 4.866, 5.12], [3.739, 0.571, 0.724], [1.558, 0.628, 6.071], [4.333, 3.922, 4.955], [5.275, 8.039, 8.372], [8.047, 8.369, 8.599], [1.352, 1.409, 0.027], [1.767, 7.326, 6.909], [6.914, 2.16, 5.518], [6.175, 2.701, 2.941], [4.581, 1.384, 6.491], [8.463, 7.364, 0.741], [6.09, 0.49, 9.127], [7.851, 5.19, 9.373], [10.481, 2.482, 5.658], [8.95, 10.134, 2.457], [3.066, 1.346, 8.882], [0.655, 9.102, 4.729], [6.534, 0.086, 1.375], [6.368, 5.03, 1.436], [0.353, 8.536, 1.776], [10.529, 9.628, 7.654], [5.198, 5.515, 9.942], [8.545, 1.262, 7.806], [6.017, 8.641, 2.606], [3.185, 1.36, 3.779], [5.249, 7.55, 5.497], [6.119, 3.022, 8.13], [3.493, 9.628, 5.833], [10.966, 3.844, 10.123], [8.726, 2.525, 10.775], [1.123, 5.908, 1.252], [6.344, 10.181, 6.597], [9.515, 0.228, 4.901], [5.764, 0.246, 3.879], [5.503, 2.757, 10.92], [10.049, 6.952, 3.741], [5.832, 8.951, 10.951], [10.777, 6.832, 9.412], [2.837, 9.783, 8.564], [2.833, 4.004, 10.362], [0.776, 0.393, 2.621], [0.079, 1.674, 8.494], [8.778, 2.227, 2.557], [7.351, 6.021, 6.815], [2.559, 7.112, 9.445], [4.1, 6.456, 1.238], [9.295, 4.055, 7.527], [10.148, 6.262, 6.344]], "Sn": [[1.579, 2.693, 9.412], [2.451, 10.711, 10.362], [4.781, 10.016, 1.535], [6.149, 5.002, 8.257], [4.986, 2.081, 4.454], [9.433, 2.746, 8.98], [7.636, 4.023, 2.825], [4.563, 4.412, 0.585], [3.146, 0.156, 7.108], [8.573, 6.242, 4.973], [6.581, 1.105, 7.178]], "Zn": [[9.329, 9.821, 9.081], [7.454, 0.823, 3.062], [10.204, 3.354, 1.028], [7.74, 5.649, 0.198], [6.323, 9.537, 9.158], [5.353, 5.564, 5.185], [5.762, 6.73, 2.389], [4.749, 2.192, 9.287], [3.1, 4.278, 6.407], [8.563, 2.985, 5.9]]}}, "run_times": ["melt and quench on the learned potential PET-MAD-S 1.6 (with VASP's single points, to correct its pressure), 6 runs (100 to 103 atoms): 2,706 to 5,806 s each on 16 vCPUs (AMD EPYC, Intel Xeon).", "r²SCAN+rVV10 relaxation in VASP, 6 runs (100 to 103 atoms): 1,179 to 4,791 s each on 16 vCPUs (AMD EPYC, Intel Xeon).", "r²SCAN response to a field in VASP, 4 runs (100 to 102 atoms): 1,670 to 4,096 s each on 16 vCPUs (AMD EPYC, Intel Xeon).", "r²SCAN+rVV10 force constants in VASP, 4 runs (100 to 102 atoms): 1,495 to 2,559 s each on 16 vCPUs (AMD EPYC, Intel Xeon).", "r²SCAN+rVV10 elastic constants in VASP, 6 runs (100 to 103 atoms): 2,269 to 7,952 s each on 16 vCPUs (AMD EPYC).", "HSE06 levels in VASP, 4 runs (100 to 102 atoms): 310 to 409 s each on 16 vCPUs (AMD EPYC, Intel Xeon).", "r²SCAN optical spectrum in VASP, 4 runs (100 to 102 atoms): 1,328 to 2,127 s each on 16 vCPUs (AMD EPYC, Intel Xeon)."]}